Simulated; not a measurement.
{"formula": "CaGa2Cl8", "space_group": "C2/m", "property": "effective masses", "method": {"name": "r²SCAN+rVV10 without spin–orbit coupling or phonons, as the bare bands' conductivity masses, averaged over each edge's carriers at 300 K", "program": "The DFT code and BoltzTraP2 26.3.1", "known_error": "We have no test on bands as narrow as its holes', whose masses depend strongly on the functional, and whose real carriers often hop as small polarons, while in our tests the electrons' masses of 12 semiconductors were 8% off HSE06's."}, "notes": ["A carrier's mass is the harmonic mean over directions.", "The distance to the next band is the least at one k-point, among the states within 0.1 eV of the edge.", "The remaining notes are on the crystal's structure and ground state.", "The gap of a halide in r²SCAN+rVV10 is typically 25 to 35% too narrow, by our tests."], "caution": "The crystal's structure or ground state is in some doubt; see the notes after the results.", "structure": {"cell": {"a": 12.706, "b": 7.704, "c": 6.299, "beta": 98.7}, "sites": [["Ca", "2a", 0, 0, 0], ["Ga", "4i", 0.1939, 0, 0.6504], ["Cl", "4i", 0.1796, 0, 0.2967], ["Cl", "4i", 0.3601, 0, 0.7723], ["Cl", "8j", 0.1039, 0.2212, 0.7554]], "relaxed_in": "r²SCAN+rVV10", "starting_structure": "a calculated one from the Open Quantum Materials Database"}, "values": {"electron_mass_mₑ": 0.62, "electron_masses_by_direction_mₑ": {"at 6° from the normal to the bc plane": 0.47, "at 6° from c": 0.72, "along b": 0.75}, "electron_density_of_states_mass_mₑ": 0.61, "effective_density_of_conduction_states_at_300_K_per_cm3": 1.2e+19, "conduction_bottom_at": "Γ", "distance_to_the_next_conduction_band_eV": 0.68, "hole_mass_mₑ": 6.1, "hole_masses_by_direction_mₑ": {"along b": 3.3, "along a": 8.4, "normal to the ab plane": 14}, "hole_density_of_states_mass_mₑ": 9.0, "effective_density_of_valence_states_at_300_K_per_cm3": 6.8e+20, "valence_top_at": "Γ", "distance_to_the_next_valence_band_eV": 0.0}, "ground_state": {"method": "r²SCAN+rVV10", "program": "dft", "energy_above_hull_meV_per_atom": 20, "magnetic_order": "none"}, "notes_on_the_results": {"notes": ["The remaining notes are on the crystal's structure and ground state.", "The crystal lies 20 meV per atom above another structure of this formula, one built by analogy with a form of EuAl₂Cl₈, in space group P2/c."]}, "run_times": {"this_property": ["r²SCAN+rVV10 single point with band energies, 5 runs (11 atoms, 30 k-points): from 5 s (bands at 57 k-points) to 21 s (bands at 320 k-points) on 16 vCPUs, summing to 64 s.", "r²SCAN+rVV10 single point with band energies (11 atoms, 30 k-points, bands at 1 k-point): 8 s on 4 vCPUs (Intel Xeon).", "BoltzTraP2, band interpolation and Boltzmann transport (11 atoms, 8 bands, 569 irreducible k-points): 6 s on 4 vCPUs (AMD EPYC).", "Together these used 18 vCPU-minutes."]}}